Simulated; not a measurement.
{"material": "amorphous Zr₅₇Hf₃₁Sr₁₂ oxide", "family": "amorphous high-κ oxides", "design": {"base": "Zr", "second": "Hf", "second_percent": 31, "third": "Sr", "third_percent": 12, "fourth": null, "fourth_percent": 0, "nitrogen": 0}, "nominal_atomic_percent": {"Hf": 10.76, "O": 65.28, "Sr": 4.17, "Zr": 19.79}, "method": "One cell of this glass, which learned potentials quenched from the melt and DFT then relaxed. One cell's values scatter about the glass's. Springs kept the hot anions from pairing. So fast a quench leaves more disorder than a real glass has, and the composition may really crystallise or unmix. VASP then calculated the cells in r²SCAN+rVV10 at one k-point, without spin. A cell counts as relaxed if no force is over 0.15 eV/Å. A learned potential proposes how the ions follow a strain or a field, and directions in which it slides are pinned. That can leave one cell's modulus a fifth too high. The moduli are Voigt's averages, an upper bound. Neighbours are counted within 1.32 times the cation's usual distance to its three nearest anions, and their means are over the cations. The mean bond length averages each kind of bond's median. The formation energy is from the elements' crystals and molecules, whose runs had their own cutoff and k-meshes, with no correction. The electrons' responses are plain r²SCAN's. The spectrum is of independent electrons on a finer mesh, with the empty bands raised by HSE06's shift. Tauc's line is fitted where α is 30,000 to 200,000 per cm, and no gap is given where it ends well below the cells' lowest transitions. The index is at 633 nm, from ε∞ in a finite field, with that spectrum's dispersion.", "check_against_measurements": {"summary": "Against measurements on dense films and bulk glasses of oxides and oxynitrides, this method's mean error, and its root-mean-square error in a change, were: density 1% low and 5% (45 cases); Young's modulus 18% low and 21% (29 cases); index 1% high and 3% (34 cases); dielectric constant κ 3% low and 37% (76 cases); Tauc gap 13% low and 23% (31 cases, and 1 with no value). Over amorphous materials of all sorts, they were 1% high and 2% for 50 bond lengths, and 1% high and 13% for 53 coordination numbers. No formation energy or thermal conductivity was compared.", "properties": {"density": {"bar": "met", "least_change_taken_as_resolved": "12%"}, "Young's modulus": {"bar": "missed, with an error in a change of 21% (23% among films), against a bar of 11% and 64% for predicting no change", "least_change_taken_as_resolved": "26%"}, "refractive index": {"bar": "missed, with an error in a change of 4.1% among films, against a bar of 3.5% and 19% for predicting no change", "least_change_taken_as_resolved": "7%"}, "dielectric constant κ": {"bar": "missed, with an error in a change of 37% (45% among films), against a bar of 15% and 90% for predicting no change", "least_change_taken_as_resolved": "57%"}, "Tauc gap": {"bar": "missed, with an error in a change of 23%, against a bar of 9% and 39% for predicting no change", "least_change_taken_as_resolved": "26%"}, "mean bond length": {"bar": "missed, with an error in a change of 2.7% among films, against a bar of 2% and 22% for predicting no change", "least_change_taken_as_resolved": "4%"}, "mean coordination number": {"bar": "missed, with an error in a change of 13% (15% among films), against a bar of 10% and 69% for predicting no change", "least_change_taken_as_resolved": "17%"}}}, "known_limit": "In the comparison with measurements, five of nine films with much La or Zr had a calculated κ of 1.6 to 1.8 times the measured one, though two of LaLuO₃ had a third too little. So a rise in κ that comes from adding either may not be real.", "atoms_in_the_cell": {"Hf": 11, "O": 66, "Sr": 4, "Zr": 20}, "density_g_per_cm3": 6.682, "youngs_modulus_gpa": 128.538, "mean_coordination": 6.4, "mean_bond_length_angstrom": 2.172, "formation_energy_ev_per_atom": -3.684, "bulk_modulus_gpa": 132.22, "shear_modulus_gpa": 48.034, "failures": [], "structure_from_the_learned_potential": {"cubic_cell_side_angstrom": 10.879, "positions_angstrom": {"Hf": [[9.651, 10.502, 6.676], [7.28, 2.342, 5.377], [0.755, 8.823, 9.67], [1.204, 8.349, 6.314], [6.815, 0.011, 8.621], [1.202, 4.997, 2.52], [7.189, 3.098, 10.383], [3.026, 8.727, 3.656], [9.974, 1.27, 10.273], [3.71, 10.321, 9.994], [1.708, 3.214, 5.205]], "O": [[3.62, 6.999, 4.588], [7.893, 5.112, 0.049], [0.624, 3.197, 3.399], [0.26, 2.91, 9.441], [2.92, 4.038, 9.374], [5.446, 4.72, 3.445], [4.115, 0.775, 6.905], [5.731, 8.812, 6.187], [3.886, 7.926, 1.925], [6.458, 7.789, 3.49], [7.139, 6.925, 8.591], [4.819, 5.786, 0.834], [0.225, 5.828, 4.013], [2.873, 4.372, 3.643], [8.654, 2.209, 0.747], [5.951, 3.864, 6.064], [1.053, 6.775, 10.111], [2.529, 7.285, 7.352], [2.485, 4.801, 0.936], [6.793, 0.988, 6.865], [0.5, 1.769, 0.888], [4.344, 7.184, 9.54], [6.166, 4.432, 9.098], [10.408, 0.99, 3.184], [1.138, 8.306, 4.338], [10.698, 8.864, 7.833], [0.64, 10.327, 5.973], [7.44, 10.137, 1.913], [8.604, 2.494, 9.017], [8.148, 9.321, 7.388], [8.433, 3.887, 6.574], [9.551, 7.892, 9.889], [3.143, 9.481, 5.735], [9.863, 9.451, 2.21], [8.203, 10.637, 10.061], [10.646, 6.846, 6.465], [5.167, 9.699, 8.702], [5.888, 3.242, 1.066], [3.057, 4.231, 6.262], [10.276, 0.707, 8.259], [9.405, 7.124, 1.362], [2.489, 8.9, 10.742], [4.695, 9.98, 3.507], [10.474, 4.507, 1.31], [1.313, 2.176, 6.994], [6.884, 7.882, 0.507], [8.029, 6.543, 6.279], [9.653, 5.55, 8.69], [8.867, 6.975, 4.021], [2.296, 1.386, 4.642], [9.378, 9.314, 4.878], [2.166, 9.837, 8.385], [4.908, 10.299, 0.66], [1.351, 6.988, 1.954], [2.062, 10.166, 2.548], [5.556, 1.65, 4.569], [3.126, 2.296, 1.641], [6.051, 1.568, 9.592], [2.969, 1.25, 9.73], [7.138, 10.334, 4.68], [10.627, 10.174, 10.691], [0.077, 4.093, 6.155], [8.753, 4.142, 3.811], [9.245, 1.473, 5.938], [7.952, 1.759, 3.425], [5.182, 6.196, 6.807]], "Sr": [[5.744, 1.158, 2.2], [1.409, 5.255, 8.028], [7.414, 5.772, 2.451], [4.441, 2.868, 8.007]], "Zr": [[9.618, 2.785, 2.531], [2.197, 0.394, 6.848], [10.058, 2.709, 7.518], [4.339, 5.259, 5.052], [2.056, 2.824, 10.58], [10.511, 7.728, 3.106], [9.148, 7.419, 7.918], [4.283, 4.125, 1.923], [9.86, 5.853, 10.72], [6.129, 6.351, 10.204], [8.761, 10.709, 3.435], [6.914, 5.132, 7.325], [5.161, 10.73, 5.404], [4.415, 7.934, 7.495], [7.461, 8.326, 5.118], [9.56, 5.377, 5.268], [5.695, 8.864, 1.93], [1.589, 1.117, 2.665], [8.762, 9.116, 0.528], [2.931, 6.888, 0.404]]}}, "structure_relaxed_by_dft": {"cubic_cell_side_angstrom": 10.888, "positions_angstrom": {"Hf": [[9.658, 10.515, 6.676], [7.289, 2.343, 5.373], [0.76, 8.838, 9.671], [1.185, 8.351, 6.296], [6.824, 10.87, 8.611], [1.204, 5.0, 2.517], [7.198, 3.087, 10.39], [3.044, 8.739, 3.664], [9.991, 1.28, 10.273], [3.704, 10.338, 9.997], [1.705, 3.222, 5.216]], "O": [[3.636, 7.022, 4.633], [7.903, 5.112, 0.05], [0.63, 3.196, 3.405], [0.274, 2.895, 9.447], [2.915, 4.06, 9.392], [5.451, 4.73, 3.457], [4.117, 0.797, 6.915], [5.738, 8.815, 6.197], [3.886, 7.931, 1.936], [6.453, 7.786, 3.492], [7.15, 6.925, 8.6], [4.833, 5.794, 0.841], [0.2, 5.837, 3.992], [2.866, 4.397, 3.664], [8.662, 2.196, 0.743], [5.957, 3.862, 6.067], [1.061, 6.783, 10.11], [2.519, 7.333, 7.369], [2.496, 4.804, 0.944], [6.807, 0.98, 6.864], [0.498, 1.774, 0.895], [4.353, 7.187, 9.544], [6.18, 4.427, 9.11], [10.415, 0.987, 3.184], [1.151, 8.298, 4.323], [10.71, 8.874, 7.834], [0.633, 10.328, 5.975], [7.437, 10.144, 1.918], [8.629, 2.525, 9.032], [8.152, 9.35, 7.422], [8.44, 3.883, 6.573], [9.571, 7.899, 9.896], [3.14, 9.517, 5.729], [9.868, 9.466, 2.207], [8.201, 10.638, 10.071], [10.641, 6.86, 6.458], [5.162, 9.704, 8.707], [5.893, 3.242, 1.063], [3.057, 4.228, 6.286], [10.257, 0.711, 8.261], [9.424, 7.126, 1.368], [2.492, 8.909, 10.75], [4.717, 9.98, 3.512], [10.498, 4.497, 1.292], [1.284, 2.165, 6.981], [6.897, 7.881, 0.501], [8.03, 6.548, 6.283], [9.664, 5.553, 8.69], [8.86, 6.979, 4.025], [2.301, 1.394, 4.646], [9.389, 9.313, 4.887], [2.158, 9.898, 8.419], [4.903, 10.295, 0.657], [1.356, 6.986, 1.948], [2.07, 10.176, 2.565], [5.566, 1.647, 4.573], [3.128, 2.304, 1.67], [6.082, 1.558, 9.589], [2.996, 1.28, 9.786], [7.149, 10.338, 4.691], [10.637, 10.195, 10.683], [0.088, 4.121, 6.166], [8.762, 4.139, 3.806], [9.252, 1.474, 5.927], [7.958, 1.754, 3.425], [5.189, 6.183, 6.83]], "Sr": [[5.73, 1.147, 2.199], [1.428, 5.278, 8.03], [7.424, 5.768, 2.451], [4.443, 2.878, 8.037]], "Zr": [[9.632, 2.777, 2.522], [2.2, 0.39, 6.831], [10.062, 2.715, 7.516], [4.343, 5.258, 5.072], [2.052, 2.843, 10.611], [10.515, 7.737, 3.106], [9.152, 7.432, 7.93], [4.296, 4.129, 1.932], [9.871, 5.856, 10.728], [6.134, 6.34, 10.215], [8.765, 10.716, 3.44], [6.929, 5.129, 7.333], [5.166, 10.743, 5.419], [4.428, 7.932, 7.505], [7.459, 8.326, 5.114], [9.564, 5.38, 5.267], [5.701, 8.862, 1.919], [1.593, 1.123, 2.678], [8.768, 9.129, 0.525], [2.926, 6.901, 0.405]]}}, "run_times": ["melt and quench on the learned potential PET-MAD-S 1.6 (with VASP's single points, to correct its pressure), 6 runs (100 to 101 atoms): 5,103 to 11,406 s each on 4 vCPUs (AMD EPYC).", "r²SCAN+rVV10 relaxation in VASP, 6 runs (100 to 101 atoms): 336 to 1,282 s each on 16 vCPUs (AMD EPYC).", "r²SCAN response to a field in VASP, 4 runs (100 to 101 atoms): 1,116 to 3,236 s each on 16 vCPUs (AMD EPYC, Intel Xeon).", "r²SCAN+rVV10 force constants in VASP, 4 runs (100 to 101 atoms): 520 to 1,169 s each on 16 vCPUs (AMD EPYC, Intel Xeon).", "r²SCAN+rVV10 elastic constants in VASP, 6 runs (100 to 101 atoms): 940 to 1,561 s each on 16 vCPUs (AMD EPYC).", "HSE06 levels in VASP, 4 runs (100 to 101 atoms): 239 to 316 s each on 16 vCPUs (AMD EPYC).", "r²SCAN optical spectrum in VASP, 4 runs (100 to 101 atoms): 632 to 1,323 s each on 16 vCPUs (AMD EPYC)."]}